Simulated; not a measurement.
{"formula": "NiCo3Se8", "space_group": "C2/m", "property": "optical response and colour of a metal", "method": {"name": "r²SCAN+rVV10", "program": "dft", "known_error": "In our tests on 21 metals, its reflectance near 633 nm missed the measured one by 4 percentage points in the median, but by 19 to 28 in copper, TiN and AuAl₂, and in an earlier test by 38 in VN."}, "notes": ["The spectrum is that of independent particles, without local fields or spin–orbit coupling. The free electrons' damping isn't calculated, but taken as 0.1 eV. The transitions between bands are smeared by 0.1 eV, and their lifetimes, which would smooth peaks and dips, are left out.", "A reflectance is a flat surface's at normal incidence, and the colour is that of its mirror reflection in daylight. They and ε are means over polarisations. The film is free-standing and has that mean ε, and the sunlight is AM1.5G. The sphere is far smaller than the wavelength, and a value for a range is a mean over photon energy.", "Local fields would change ε most for light polarised perpendicular to its layers.", "The lowest plasmon is taken as the first energy at which ε₁ rises through zero with an ε₂ under 2, or under 5 if that zero is sharp. The strongest peak of energy loss can lie far higher. Over 8 eV ε₁ often grazes zero, so the plasmon can be many eV wide, and another zero could have counted. Its energy hasn't been tested against measurement."], "values": {"unscreened_plasma_energy_of_free_electrons_eV": 3.81, "least_unscreened_plasma_energy_over_polarisations_eV": 2.85, "polarisation_of_plasmon_and_onset": "in the direction in which the crystal conducts best", "lowest_plasmon_eV": 21.36, "interband_onset_eV": null, "reflectance_percent": {"450 nm": 51, "550 nm": 50, "633 nm": 50, "650 nm": 51}, "permittivity_at_633_nm": {"ε1": 0.42, "ε2": 17}, "interband_ε2": {"0.5 eV": 29, "0.75 eV": 29, "1 eV": 28, "1.25 eV": 24, "1.5 eV": 21, "2 eV": 17, "3 eV": 11, "5 eV": 5.8}, "colour_CIELAB": {"L*": 76, "a*": 0, "b*": 0, "C*": 1}, "sunlight_absorbed_by_an_opaque_piece_percent": 45, "daylight_through_a_10_nm_film_percent": 27, "width_of_hyperbolic_range_eV": 0.0, "absorption_of_a_small_sphere_in_water_um2_per_um3": {"400 to 700 nm": 17, "700 to 1350 nm": 6.0}, "mean_interband_ε2_from_800_to_2500_nm": 26}, "structure": {"cell": {"a": 10.162, "b": 6.978, "c": 7.87, "beta": 129.92}, "sites": [["Ni", "2a", 0, 0, 0], ["Co", "2b", 0, 0.5, 0], ["Co", "4f", 0.25, 0.25, 0.5], ["Se", "4i", 0.0476, 0, 0.3382], ["Se", "4i", 0.4543, 0, 0.6647], ["Se", "8j", 0.2039, 0.2523, 0.1669]], "relaxed_in": "r²SCAN+rVV10", "starting_structure": "a calculated one from the Alexandria database"}, "ground_state": {"method": "r²SCAN+rVV10", "program": "dft", "energy_above_hull_meV_per_atom": 33, "magnetic_order": "none"}, "notes_on_the_results": {"notes": ["The free electrons' plasma energy is 3.81 eV (4.2 perpendicular to the ab plane, 4.2 along b and 2.9 along a). The plasmon is given for light polarised in the direction in which the crystal conducts best. That polarisation's ε₁ first rises through zero at 1.87 eV, but with an ε₂ of 17 that is too damped to count as a plasmon. The lowest zero that is sharp, or has little loss, is the plasmon at 21.36 eV.", "For light polarised in the direction in which the crystal conducts best, the ε₂ of the transitions between bands is already over 1 at 0.3 eV, the lowest energy that is looked at, so no onset is given. A clear window, in which it stays under 1 just above the plasmon, is looked for only where the plasmon lies under 5 eV.", "At 633 nm, by axis, ε is −0.22 + 17i along b, −0.01 + 16i at 13° from a and 1.5 + 17i at 53° from c. Depending on the polarisation, the reflectance runs from 49 to 52%, a contrast of 2 points by the unrounded values.", "The absorption of a small sphere of it in water has no strong, clear peak between 0.5 and 5 eV, but rises to 81 μm² per μm³ by 5 eV. The sphere's plasmon needs ε₁ near −3.5 and a small ε₂.", "From 2.06 eV to 4.36 eV, ε₁ is negative for one polarisation and positive for another, and that is the widest of several such stretches. But to count as hyperbolic it has to be larger in size than ε₂ in both, and no such range is 0.05 eV wide. Within that stretch it comes nearest at 3.80 eV, where ε is −3.0 + 8.0i along b and 3.7 + 9.8i along a."]}, "run_times": {"this_property": ["r²SCAN+rVV10 single point with independent-particle optics (12 atoms, 294 k-points, 183 bands, k·p interpolation between the k-points): 90 s on 16 vCPUs (AMD EPYC)."]}}